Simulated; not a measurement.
{"title": "Selective deposition: binding and first reactions of RuO₄ [ruthenium tetroxide] on aminated monoclinic HfO₂(001), with 3.8 bridging NH₂ and 3.8 bridging OH per nm²", "notation": "A star marks what is bound to the surface.", "series": [{"series": "Selective deposition: RuO₄ [ruthenium tetroxide] on each surface", "what_changes": "the surface"}, {"series": "Selective deposition: each precursor on aminated monoclinic HfO₂(001), with 3.8 bridging NH₂ and 3.8 bridging OH per nm²", "what_changes": "the precursor"}], "method": {"slab": "The slab was cut from the bulk crystal, with 4 trilayers, of which the lowest is held. NH₃ was split on it, at places that were sought with the learned potential PET-MAD and ranked in r²SCAN+rVV10. Its back has the same ending, which is held too. For this record DFT relaxed all but the 40 held atoms of the slab's 128 (Hf₃₂N₈H₂₄O₆₄), in a periodic cell of 10.18 by 10.37 Å at 90° (1.06 nm²) that is 30 Å high.", "dft": "Plane-wave PAW DFT, with a cutoff of 540 eV (around which the plane waves fade out), the Γ point alone, Gaussian smearing of 0.01 eV and a dipole correction. Each gas is one molecule in a box, at the same cutoff. Structures were converged on r²SCAN+rVV10's own forces, to 0.03 eV/Å unless a doubt says otherwise, by our optimiser, in which a learned potential only chooses the next point. Each energy is then a single point with a search for lower electronic states, magnetic ones included. The values in HSE06-D3(BJ), optB88-vdW and rev-vdW-DF2 are such single points on r²SCAN+rVV10's structures, and not those methods' own minima or saddles. The values on a finer k-mesh are single points on the same structures. ωB97M-V was run only where r²SCAN+rVV10 gives the slab a gap of over 1.2 eV in all the states concerned.", "search_for_poses": "Poses of the whole molecule were proposed by the learned potential PET-MAD-S 1.6.0 and another learned potential, from 208 starts and by brief heating. DFT relaxed 7 of the lowest. The bound state is the lowest that stayed whole, of those and of the reactions' own starts, and a lower one may exist.", "search_for_reactions": "The sorts of reaction were chosen by rule, from the molecule's groups and the face's sites. Each was searched with the potential PET-MAD (PET-MAD-S 1.6, learned from r²SCAN without spin), with D3(BJ) added, from many docked starts at a few sites of each kind and from the lowest poses, by climbing from half-made bonds and by driving them. A second search with a learned potential proposed further paths. DFT followed the likeliest paths of the likeliest sorts, going by their tops and by how firmly their products are held. A product is its own path's, where one was joined, and a lower one may lie at another site. A saddle has a negative curvature in DFT, and was followed down on both sides. No barrier was searched for between the gas, the bound state and a path's own start. A lower path, or another reaction altogether, may exist.", "warnings": "The optimiser's points go through the program's interface for dynamics, which can warn of a trajectory's energy whenever the search jumps to an unrelated structure. A real change of electronic state at a given structure shows against its single point, and is then listed as a doubt.", "states": "All of these are r²SCAN+rVV10's, unless a key names another method. An atom's number is its place in the cell, and a bonded neighbour is any atom within about 1.3 times the sum of the covalent radii, which at a saddle can be a mere contact. Energies count from the surface before the step, with any arriving gas far away. An imaginary wavenumber is from DFT's curvature along a direction that the optimiser's model gave, so its size is a lower limit. Atoms' moments are Hirshfeld's. A slab's gap and edges are those of the whole thin slab at its k-points, surface states and underside included, so they aren't the material's own. Where a molecule has no bound empty level, its LUMO is a state of its box. The dipole is the whole cell's, and is positive where its positive end is on top. Lists of vibrations hold the other atoms still, and so can give a smaller imaginary one. Positions are those of the molecule and the atoms that hold it, with the vacuum along +z."}, "known_errors": ["This method's transition states missed our check against measurements: r²SCAN+rVV10 put 18 of 19, mostly of small molecules on silicon and metals, lower against the gas than experiments do, and was off by 0.38 eV on average (76% of their mean size, or 3.7 decades in a rate at 250 °C), and rev-vdW-DF2 by 0.30 eV (59%). A second check judged r²SCAN+rVV10's mean errors by pass marks that we fixed beforehand. Its measurements are mostly of small molecules, and its desorptions mostly of weakly bound ones, near 200 K. The 55 free-energy barriers to desorption from metals were 22% off, mostly too high, which passes, but is no better than guessing one value for all (rev-vdW-DF2 was 30% off, mostly too low, and misses). Without Au and Ag r²SCAN+rVV10's error is 32%, which would miss. The 31 on bare oxides and graphite were 18% off, which passes (rev-vdW-DF2 was 29% off, and misses). The 20 prefactors of desorption were 1.5 decades off, mostly too high, which only just passes, but is no better than guessing one value for all. The 16 free-energy barriers to a first reaction on metals were 26% off, mostly too low, which misses (rev-vdW-DF2 was 26% off, mostly too low, and misses). The 14 free-energy barriers to a layer's decomposition on metals were 51% off, mostly too high, which misses, and is no better than guessing one value for all (rev-vdW-DF2 was 50% off, and misses). The worst was four times too high, in a perfect layer that left its fragments no free site, and 3 more layers gave no value. The 10 chances that a precursor reacts at a collision were 4.2 decades off, too high in 8, which misses, and is no better than guessing one value for all (rev-vdW-DF2 was 4.0 decades off, too high in 8, and misses). About half of those references are our estimates from the dose that saturates a face, whereas the calculation is for its best site. The 12 chances that H₂ or CH₄ reacts at a collision with a metal were 1.6 decades off, too high in 12, which passes (rev-vdW-DF2 was 1.0 decades off, too high in 10, and passes). The 43 full layers' densities were 27% off, which misses. On metals the outcome was right for 42 of 43 molecules that react on heating, and 18 of 27 that leave whole, which misses. Another 5 of its slowest cases hadn't ended. No rate was checked for a precursor of Mo, Ru or Hf, on a native oxide, or for any precursor on a layer.", "In r²SCAN+rVV10, 39 bound states moved by 0.02 eV on average (1% of the binding), and by 0.2 eV at most. The tops of 34 fastest reactions moved by 0.11 eV (11% of the barrier): four were lower by 0.1 to 0.5 eV, and three were higher, the worst by 0.8 and 1.2 eV. Once a slower reaction's top fell by 0.5 eV, which made it the fastest. Both searches share their potentials and their rules for sites, so they can miss the same path.", "Outside the rates, energies are electronic ones, extrapolated to no smearing, with no zero-point, thermal or entropy terms and no spin–orbit coupling. They hold for this slab and coverage, and the slab's size wasn't varied for this case.", "The face is one ideal slab, without steps, defects or impurities other than any that its description names, and it carries one such molecule in each cell.", "These are calculated steps on ideal slabs, and no forecast of whether or where a film grows, even where the methods agree. A rule that we built on such steps called 22 of 50 published cases of selective deposition rightly (44%), where always saying “no selectivity” gets 25.", "The nitrided HfO₂ slab isn't in its lowest form. The values here count from the slab as it was prepared, unless they say otherwise. We didn't test whether a state has taken a lower form."], "doubts": ["Some of these results are doubtful; see the notes after them."], "binding": {"value": {"quantity": "adsorption energy, which is negative where it binds. With its sign turned it's the barrier to desorption, if none lies in the way of adsorption", "eV": {"r²SCAN+rVV10": -0.94, "HSE06-D3(BJ)": -0.57, "optB88-vdW": -0.86, "rev-vdW-DF2": -0.67, "r²SCAN+rVV10 on a finer k-mesh": -0.93}, "agreement": "The slab's 4 methods with dispersion agree on the sign, and span 0.37 eV, or 39% of r²SCAN+rVV10's value."}, "relaxed_poses_above_the_lowest_in_r²SCAN+rVV10_eV": "0.00, 0.17, 0.17, 0.23, 0.24, 0.32, 0.33. These are the relaxations' own energies, before any search for a lower magnetic state.", "held_by": "3 bonds between its O and the face's Hf, 1 bond between its Ru and the face's N and 2 hydrogen bonds between its O and the face's H", "shortest_distances_Å": {"its O to the face's Hf": 2.22, "its Ru to the face's N": 2.15, "its O to the face's H": 2.21}, "its_most_stretched_bond": "Ru–O, by 10%", "states": {"the surface alone": {"bonded_neighbours_Å": {"Hf98": "O115 2.02, O93 2.05, O106 2.17, O89 2.20, O83 2.22, O87 2.27, N117 2.30", "Hf101": "O114 1.98, O89 2.05, O95 2.06, O107 2.14, O88 2.20, N117 2.20"}, "bader_charges_e": {"Hf98": 2.7, "Hf101": 2.66}, "gap_eV": {"r²SCAN+rVV10": 4.27, "HSE06-D3(BJ)": 5.37}, "band_edges_from_the_vacuum_eV": {"r²SCAN+rVV10": {"highest_filled": -6.02, "lowest_empty": -1.75}, "HSE06-D3(BJ)": {"highest_filled": -6.7, "lowest_empty": -1.33}}, "dipole_e_Å": -0.01}, "the free molecule": {"bonded_neighbours_Å": {"Ru129": "O133 1.68, O130 1.68, O132 1.68, O131 1.68", "O131": "Ru129 1.68"}, "bader_charges_e": {"Ru129": 2.42, "O131": -0.61}, "homo_lumo_gap_eV": {"r²SCAN+rVV10": 3.5, "HSE06-D3(BJ)": 4.49}}, "the bound molecule": {"bonded_neighbours_Å": {"Hf98": "O115 2.01, O93 2.03, O106 2.13, O83 2.17, O89 2.20, O87 2.23, O131 2.29", "Hf101": "O114 1.99, O95 2.02, O89 2.10, O107 2.21, O131 2.22, O88 2.24, N117 2.32", "Ru129": "O132 1.67, O133 1.71, O130 1.73, O131 1.86, N117 2.15", "O131": "Ru129 1.86, Hf101 2.22, Hf98 2.29"}, "bader_charges_e": {"Hf98": 2.72, "Hf101": 2.68, "Ru129": 2.38, "O131": -1.01, "sum over the atoms from the gas": -0.54}, "gap_eV": {"r²SCAN+rVV10": 0.69, "HSE06-D3(BJ)": 1.43}, "dipole_e_Å": -0.12}}, "vibrations": {"method": "r²SCAN+rVV10, harmonic, with imaginary wavenumbers written as negative", "moving_atoms": "H2NO4Ru", "zero_point_energy_less_the_reactants_eV": 0.04, "wavenumbers_per_cm": [3540, 3424, 1514, 978, 928, 878, 849, 826, 684, 607, 496, 451, 412, 398, 375, 353, 337, 281, 204, 173, 138, 121, 74, 62]}, "positions_Å": "O83 5.98 -1.73 14.01; O87 7.79 -3.89 14.63; O88 7.80 1.31 14.64; O89 8.26 -1.22 14.95; O93 4.95 -3.39 15.70; O95 10.05 1.78 15.76; Hf98 6.72 -2.43 15.93; Hf101 8.84 0.26 16.32; Hf104 8.84 -4.92 16.31; O106 5.63 -0.76 16.70; O107 10.67 -0.90 16.69; O114 7.28 1.20 17.13; O115 7.28 -3.95 17.12; N117 9.35 0.30 18.58; Ru129 9.27 -1.84 18.88; O130 9.52 -3.44 18.27; O131 8.09 -1.46 17.49; O132 8.25 -1.94 20.20; O133 10.81 -1.50 19.53"}, "reactions": [{"sort": "addition of the face's N–H to its oxo ligand", "equation": "N–H* + RuO₄ → N–RuO₃(OH)*, with one of the face's N pulled off it and onto the Ru in the product's settled form", "reacting_bonds": {"where_the_path's_search_began": "at an NH₂ bonded to two Hf, with that group's own hydrogen", "bonds_to_form": ["H126–O133", "Ru129–N117"], "bonds_to_break": ["N117–H126"]}, "outcome": "One saddle was found on the path. The product has a lower form, which a learned potential found and DFT relaxed, and the way to it wasn't calculated. The reaction energy is that form's.", "values": [{"quantity": "barrier, from the bound molecule to the highest saddle", "eV": {"r²SCAN+rVV10": 1.56, "HSE06-D3(BJ)": 1.32, "optB88-vdW": 1.6, "rev-vdW-DF2": 1.58, "r²SCAN+rVV10 on a finer k-mesh": 1.56}, "agreement": "The slab's 4 methods with dispersion span 0.28 eV, or 18% of r²SCAN+rVV10's value."}, {"quantity": "energy of the highest saddle, from the reactants apart", "eV": {"r²SCAN+rVV10": 0.61, "HSE06-D3(BJ)": 0.75, "optB88-vdW": 0.74, "rev-vdW-DF2": 0.91, "r²SCAN+rVV10 on a finer k-mesh": 0.63}, "agreement": "The slab's 4 methods with dispersion agree on the sign, and span 0.30 eV, or 49% of r²SCAN+rVV10's value."}, {"quantity": "reaction energy with all the products on the surface, from the reactants apart", "eV": {"r²SCAN+rVV10": -1.12, "HSE06-D3(BJ)": -1.31, "optB88-vdW": -0.88, "rev-vdW-DF2": -0.69, "r²SCAN+rVV10 on a finer k-mesh": -1.12}, "agreement": "The slab's 4 methods with dispersion agree on the sign, and span 0.62 eV, or 55% of r²SCAN+rVV10's value."}], "notes": ["In HSE06-D3(BJ) the atoms' moments differ much from r²SCAN+rVV10's in the settled product.", "In ωB97M-V the atoms' moments differ much from r²SCAN+rVV10's in the settled product."], "states": [{"state": "the path's start", "is": "a minimum", "energy_eV": -0.94, "lengths_Å": {"H126–O133": 2.26, "Ru129–N117": 2.16, "N117–H126": 1.02}, "bonded_neighbours_Å": {"N117": "H126 1.02, H121 1.02, Ru129 2.16, Hf101 2.32", "H126": "N117 1.02", "Ru129": "O132 1.67, O133 1.71, O130 1.73, O131 1.86, N117 2.16", "O133": "Ru129 1.71"}, "bader_charges_e": {"N117": -1.13, "H126": 0.39, "Ru129": 2.38, "O133": -0.64, "sum over the atoms from the gas": -0.54}, "gap_eV": {"r²SCAN+rVV10": 0.69, "HSE06-D3(BJ)": 1.43}, "dipole_e_Å": -0.12, "other_bonds_since_the_reactants": "Hf98–O131, Hf101–O131 and Hf104–O130 formed, and Hf98–N117 parted"}, {"state": "the saddle", "is": "a saddle", "energy_eV": 0.61, "lengths_Å": {"H126–O133": 1.13, "Ru129–N117": 2.12, "N117–H126": 1.37}, "angles_deg": {"N117–H126–O133": 127, "H126–N117–Ru129": 74}, "imaginary_wavenumber_per_cm": 1751, "bonded_neighbours_Å": {"N117": "H121 1.03, Ru129 2.12, Hf101 2.34", "H126": "O133 1.13", "Ru129": "O132 1.66, O130 1.74, O131 1.84, O133 1.86, N117 2.12", "O133": "H126 1.13, Ru129 1.86"}, "bader_charges_e": {"N117": -1.0, "H126": 0.54, "Ru129": 2.23, "O133": -0.81, "sum over the atoms from the gas": -0.87}, "moments_muB": {"cell": 0.0, "O130": 0.42, "Ru129": 0.41, "N117": -0.39, "O133": -0.21}, "gap_eV": {"r²SCAN+rVV10": 0.52, "HSE06-D3(BJ)": 1.39}, "dipole_e_Å": -0.18, "other_bonds_since_the_reactants": "Hf98–O131 and Hf101–O131 formed, and Hf98–N117 parted"}, {"state": "the path's end", "is": "a minimum", "energy_eV": -0.02, "lengths_Å": {"H126–O133": 0.97, "Ru129–N117": 1.98, "N117–H126": 2.26}, "bonded_neighbours_Å": {"N117": "H121 1.03, Ru129 1.98, Hf101 2.35", "H126": "O133 0.97", "Ru129": "O132 1.65, O130 1.74, O131 1.87, O133 1.93, N117 1.98", "O133": "H126 0.97, Ru129 1.93"}, "bader_charges_e": {"N117": -0.87, "H126": 0.57, "Ru129": 2.24, "O133": -0.96, "sum over the atoms from the gas": -0.98}, "moments_muB": {"cell": 0.0, "N117": -0.66, "O130": 0.47, "Ru129": 0.33, "O114": -0.11}, "gap_eV": {"r²SCAN+rVV10": 1.01, "HSE06-D3(BJ)": 2.03}, "dipole_e_Å": -0.07, "other_bonds_since_the_reactants": "Hf98–O131 and Hf101–O131 formed, and Hf98–N117 parted"}, {"state": "the settled product", "bonded_neighbours_Å": {"N117": "Ru129 1.63", "H126": "O133 0.97", "Ru129": "N117 1.63, O132 1.73, O130 1.84, O133 1.95, O131 2.07", "O133": "H126 0.97, Ru129 1.95"}, "bader_charges_e": {"N117": -0.44, "H126": 0.55, "Ru129": 2.23, "O133": -1.02}, "gap_eV": {"r²SCAN+rVV10": 1.28, "HSE06-D3(BJ)": 2.43}, "dipole_e_Å": -0.51}], "vibrations_at_its_top": {"method": "r²SCAN+rVV10, harmonic, with imaginary wavenumbers written as negative", "moving_atoms": "H2NO4Ru", "zero_point_energy_less_the_reactants_eV": -0.17, "wavenumbers_per_cm": [3391, 1806, 1113, 1012, 869, 816, 751, 703, 665, 486, 458, 431, 352, 329, 308, 286, 241, 194, 167, 123, 99, 55, 51, -1758]}, "positions_Å": {"the saddle": "Hf98 6.73 7.92 15.93; Hf101 8.86 10.62 16.28; N117 9.31 10.71 18.58; H121 8.60 11.16 19.17; H126 10.43 10.31 19.26; Ru129 9.05 8.64 18.96; O130 9.71 7.13 18.38; O131 8.05 8.91 17.43; O132 8.01 8.40 20.23; O133 10.67 9.26 19.62", "the settled product": "Hf98 6.72 7.95 15.89; Hf101 8.89 10.42 16.22; Hf104 8.86 5.52 16.37; N117 9.09 8.67 19.83; H126 8.80 5.61 20.12; Ru129 8.21 7.62 18.94; O130 9.51 6.61 18.12; O131 8.10 8.86 17.28; O132 6.56 7.99 19.26; O133 7.95 6.07 20.10"}}], "other_sorts_that_were_searched": [{"sort": "addition of the face's O–H to its oxo ligand", "equation": "O–H* + RuO₄ → O–RuO₃(OH)*", "outcome": "DFT followed it, but its top, its product or its rate was unsound, so its values are left out. As calculated it wasn't clearly faster than those that are given, though it might be."}], "rates": {"about": "Rates are by transition-state theory, from each named method's energies on r²SCAN+rVV10's structures, with a value for each temperature. The spread is the range of the methods' logarithms. rev-vdW-DF2 and optB88-vdW are close kin, so their agreement shows little. Gases are ideal, with their translation, rigid rotation, symmetry number and spin. Calculated vibrations are r²SCAN+rVV10's harmonic ones, of the whole molecule and of the surface's light atoms that it engages. A small imaginary one counts as real, and any under 50 cm⁻¹ is raised to that. Every site is taken to cover 0.2 nm², to match the calculated one, to ignore its neighbours and to trap each molecule that strikes it while it's empty. Desorption follows from that by detailed balance. “At once” marks a constant over kT/h, about 10¹³ s⁻¹, where this theory fails and no spread is given. A reaction's rate is how fast an unreacted site is converted for good, if that were its only reaction. A product can fall back until its by-product leaves, or until a further step uses it up, which is assumed to take a second. Only the time that a site spends unreacted is counted, so a rate can exceed that step's. The rate includes the wait for a molecule, so it can't exceed the collisions, and methods that all reach that limit may still differ on the barrier. Tunnelling, other conformers and a weakly bound molecule's free gliding are left out, so the spread isn't the whole error. These are single steps on an ideal face, and not rates of growth.", "celsius": [150, 250, 350, 450], "gas_pressure_Pa": 10, "log10_collisions_with_a_site_per_second": [4.3, 4.3, 4.2, 4.2], "the_whole_molecule": {"vibrations": "calculated", "entropy_of_adsorption_J_per_mol_K_at_250_C_and_1_bar": -176, "desorption": {"log10_prefactor_per_second_at_250_C": 17.2, "arrhenius_activation_energy_eV_at_250_C": {"r²SCAN+rVV10": 0.84, "rev-vdW-DF2": 0.57, "optB88-vdW": 0.76, "HSE06-D3(BJ)": 0.47}, "log10_rate_constant_per_second": {"r²SCAN+rVV10": [7.2, 9.2, 10.4, 11.3], "rev-vdW-DF2": [10.4, 11.7, 12.6, "at once"], "optB88-vdW": [8.2, 9.9, 11.1, 11.9], "HSE06-D3(BJ)": [11.6, 12.7, "at once", "at once"], "spread": [4.4, 3.5, null, null]}}, "log10_share_of_sites_taken_if_it_did_not_react": {"r²SCAN+rVV10": [-2.9, -4.9, -6.2, -7.2], "rev-vdW-DF2": [-6.1, -7.5, -8.4, -9.0], "optB88-vdW": [-3.9, -5.7, -6.9, -7.7], "HSE06-D3(BJ)": [-7.3, -8.4, -9.2, -9.7], "spread": [4.4, 3.5, 3.0, 2.5]}}, "reactions": [{"equation": "N–H* + RuO₄ → N–RuO₃(OH)*, with one of the face's N pulled off it and onto the Ru in the product's settled form", "note": "By r²SCAN+rVV10 at 450 °C its product mostly falls back, so its rate rests on the assumed further step, and would be higher if that is quicker.", "vibrations": "calculated", "over_its_transition_state_from_the_bound_molecule": {"log10_prefactor_per_second_at_250_C": 14.1, "arrhenius_activation_energy_eV_at_250_C": {"r²SCAN+rVV10": 1.4, "rev-vdW-DF2": 1.43, "optB88-vdW": 1.44, "HSE06-D3(BJ)": 1.17}, "log10_rate_constant_per_second": {"r²SCAN+rVV10": [-2.6, 0.6, 2.7, 4.3], "rev-vdW-DF2": [-2.9, 0.3, 2.5, 4.1], "optB88-vdW": [-3.1, 0.2, 2.4, 4.0], "HSE06-D3(BJ)": [0.2, 2.8, 4.6, 5.9], "spread": [3.3, 2.6, 2.2, 1.9]}}, "log10_reverse_rate_constant_per_second": {"r²SCAN+rVV10": [-5.9, -2.3, 0.2, 2.0], "rev-vdW-DF2": [-4.3, -1.0, 1.3, 2.9], "optB88-vdW": [-4.6, -1.2, 1.1, 2.8], "HSE06-D3(BJ)": [-9.8, -5.4, -2.4, -0.3], "spread": [5.5, 4.4, 3.7, 3.2]}, "log10_rate_of_first_reaching_its_product_per_site_per_second": {"r²SCAN+rVV10": [-5.5, -4.3, -3.5, -2.8], "rev-vdW-DF2": [-9.0, -7.2, -5.9, -4.9], "optB88-vdW": [-7.0, -5.5, -4.5, -3.7], "HSE06-D3(BJ)": [-7.1, -5.6, -4.6, -3.8], "spread": [3.5, 2.9, 2.4, 2.1]}, "log10_rate_per_site_per_second": {"r²SCAN+rVV10": [-5.5, -4.3, -3.9, -4.8], "rev-vdW-DF2": [-9.0, -7.2, -7.2, -7.8], "optB88-vdW": [-7.0, -5.6, -5.6, -6.5], "HSE06-D3(BJ)": [-7.1, -5.6, -4.6, -4.0], "spread": [3.5, 2.9, 3.3, 3.8]}}]}, "notes_on_the_results": {"doubts": ["The face has rearranged under the bound molecule, in that 1 of its Hf–N bonds parted. The binding includes that, and no barrier to it was searched for."]}, "run_times": ["placing of the adsorbate's starts, by geometry alone: 3 s on 4 vCPUs (Intel Xeon).", "relaxations with a learned potential, and not DFT, 2 runs (133 atoms): 1 to 25 s each on one shared H100.", "anneals by molecular dynamics, and relaxations with a learned potential, and not DFT, 3 runs (133 atoms): 55 to 73 s each on one shared H100.", "search for poses with the learned potential PET-MAD-S 1.6.0 and D3 (133 atoms): 1,568 s on 16 vCPUs (AMD EPYC).", "r²SCAN+rVV10 relaxation, with the learned potential PET-MAD choosing the steps, 14 runs (128 to 133 atoms): 39 to 523 s each on 16 vCPUs (AMD EPYC, Intel Xeon).", "r²SCAN+rVV10 single point, with a search for lower electronic states, 21 runs (128 to 133 atoms): 172 to 2,704 s each on 16 vCPUs (AMD EPYC, Intel Xeon).", "r²SCAN+rVV10 relaxation of a molecule in the DFT code, with the learned potential PET-MAD choosing the steps (5 atoms): 27 s on 8 vCPUs (AMD EPYC).", "r²SCAN+rVV10 single point of a molecule in the DFT code, with a search for lower electronic states, 2 runs (5 atoms): 30 to 35 s each on 8 vCPUs (AMD EPYC).", "search for the step's paths with the learned potential PET-MAD and D3(BJ), 2 runs (133 atoms): 3,554 to 4,550 s each on 16 vCPUs (AMD EPYC, Intel Xeon).", "first guesses at the step's saddles with the learned potential PET-MAD and D3(BJ), 2 runs (133 atoms): 503 to 506 s each on 16 vCPUs (AMD EPYC).", "searches for saddles and their ends with a learned potential, and not DFT, 6 runs (133 atoms): 20 to 510 s each on one shared H100.", "turning groups about their bonds, with no energies, 2 runs: 3 s each on 4 vCPUs (AMD EPYC).", "checks of the proposed structures with the learned potential PET-MAD and D3(BJ), 2 runs (133 atoms): 105 to 311 s each on 8 vCPUs (Intel Xeon).", "r²SCAN+rVV10 search for saddles and their ends in the DFT code, with the learned potential PET-MAD choosing the steps, 3 runs (133 atoms): 1,413 to 9,130 s each on 32 vCPUs (AMD EPYC, Intel Xeon).", "search for the lowest product with the learned potential PET-MAD and D3(BJ) (133 atoms): 893 s on 16 vCPUs (AMD EPYC).", "r²SCAN+rVV10 search near a path's top in the DFT code, with the learned potential PET-MAD choosing the steps (133 atoms): 188 s on 16 vCPUs (AMD EPYC).", "rev-vdW-DF2 single point, with a search for lower electronic states, 5 runs (128 to 133 atoms): 126 to 410 s each on 16 vCPUs (AMD EPYC, Intel Xeon).", "optB88-vdW single point, with a search for lower electronic states, 5 runs (128 to 133 atoms): 110 to 321 s each on 16 vCPUs (AMD EPYC, Intel Xeon).", "HSE06-D3(BJ) single point, with a search for lower electronic states, 5 runs (128 to 133 atoms): 663 to 3,091 s each on 16 vCPUs (AMD EPYC, Intel Xeon).", "rev-vdW-DF2 single point of a molecule in the DFT code, with a search for lower electronic states (5 atoms): 14 s on 8 vCPUs (AMD EPYC).", "optB88-vdW single point of a molecule in the DFT code, with a search for lower electronic states (5 atoms): 13 s on 8 vCPUs (AMD EPYC).", "HSE06-D3(BJ) single point of a molecule in the DFT code, with a search for lower electronic states (5 atoms): 16 s on 8 vCPUs (AMD EPYC).", "ωB97M-V single point, with a search for lower electronic states (133 atoms): 4,369 s on 16 vCPUs (Intel Xeon).", "rev-vdW-DF2 single points on 3 structures in the DFT code, with a search for lower electronic states (133 atoms): 570 s on 16 vCPUs (Intel Xeon).", "optB88-vdW single points on 3 structures in the DFT code, with a search for lower electronic states (133 atoms): 1,267 s on 16 vCPUs (Intel Xeon).", "HSE06-D3(BJ) single points on 3 structures in the DFT code, with a search for lower electronic states (133 atoms): 3,328 s on 16 vCPUs (Intel Xeon).", "r²SCAN+rVV10 single points on 3 structures in the DFT code, with a search for lower electronic states (133 atoms): 1,954 s on 16 vCPUs (AMD EPYC).", "r²SCAN+rVV10 force constants by finite differences in the DFT code, 5 runs (128 to 133 atoms): 298 to 2,379 s each on 16 vCPUs (Intel Xeon).", "r²SCAN+rVV10 force constants by finite differences in the DFT code (5 atoms): 96 s on 8 vCPUs (AMD EPYC)."]}